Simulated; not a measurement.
{"formula": "Bi12SiO20", "space_group": "I23", "property": "point defect", "of": {"defect": "N on O's site", "site": ["O", "8c", 0.1972, 0.1972, 0.1972]}, "method": {"name": "HSE06 supercell at one k-point, with the atoms held where r²SCAN left them after a search in PBEsol, and corrected for its size", "program": "VASP 6.6.1, with our DFT code for the band gap and the permittivities, and pydefect 0.10.1 for the correction", "known_error": "Only two deep acceptors' levels were checked, which were 0.06 and 0.13 eV deeper than measured."}, "notes": ["Charges from +3 to −1 were calculated, in a supercell of 66 atoms whose images lie 10.1 Å apart. There, at one mean-value k-point, away from Γ, VASP relaxed 18 defect structures with PBEsol, and then, with r²SCAN, the best at each charge that the defect held. A relaxation stops, often at its first step in the second functional, once it is predicted to gain under 4 meV more in the first or 8 meV in the second, and that gain is counted. One that runs out of steps may have up to 50 meV left. The size correction (after Kumagai and Oba) uses a static permittivity of 42. Of three sites it is on the one that is lowest at a charge of −1, by 0.08 and 0.40 eV in PBEsol. Its other charges were started only there, and on another site its levels may differ.", "In such a compound of Bi, HSE06's gap may be too wide as well as too narrow, and the levels' depths err with it.", "The remaining notes are on the crystal's structure and ground state.", "With spin–orbit coupling a gap in r²SCAN is usually too narrow, so it needn't be nearer the real one than the gap without."], "caution": "Some of these results are doubtful; see the notes after them.", "structure": {"cell": {"a": 10.147}, "sites": [["Bi", "24f", 0.0162, 0.1759, 0.3178], ["Si", "2a", 0, 0, 0], ["O", "8c", 0.1972, 0.1972, 0.1972], ["O", "8c", 0.4061, 0.4061, 0.4061], ["O", "24f", 0.0136, 0.3667, 0.7503]], "relaxed_in": "r²SCAN", "starting_structure": "a measured one from the Crystallography Open Database"}, "values": {"host_band_gap_eV": 3.61, "stable_charges": [3, -1], "further_charges_may_be_stable": true, "transition_levels": [{"charges": "+3/-1", "above_valence_band_eV": 1.27, "below_conduction_band_eV": 2.34}]}, "ground_state": {"method": "r²SCAN", "program": "our DFT code", "energy_above_hull_meV_per_atom": 0, "magnetic_order": "none"}, "notes_on_the_results": {"notes": ["VASP then ran HSE06 on five of the defect's structures and on the perfect cell, with the atoms held. Those are the states that were stable in r²SCAN or might become so, and the hybrid hasn't tested any other charge. The valence-band top is the perfect cell's highest level, moved by r²SCAN's step from its k-point to the true top, and the gap of 3.6 eV is HSE06's by our DFT code. These values leave out spin–orbit coupling, which narrows the ground state's gap by 0.35 eV.", "As the Fermi level rises through the gap, the defect's charge goes from +3 to −1. (+3/−1) lies 1.27 eV above the valence-band top and 2.34 eV below the conduction-band bottom. It takes more than one electron at once (negative U), and there the charge +2 lies 0.05 eV higher, +1 lies 0.69 eV higher and 0 lies 0.37 eV higher.", "Counting from the valence-band top, the study from r²SCAN's energies, in the same gap, has (+3/−1) at 1.21 eV.", "At a charge of −1, it has 3 Bi at 2.18 Å, where O had 3 Bi at 2.22 Å. At a charge of +3, it has 1 O at 1.24 Å and 1 Bi at 2.27 Å, where O had 3 Bi at 2.22 Å (of which 2 Bi are now 2.77 to 3.85 Å away), and lies 1.6 Å off the site, and one Bi atom has moved 1.0 Å away from the defect's site.", "At a charge of +3, HSE06 leaves a force of 1.1 eV/Å, net of any in the perfect cell, on an atom, so that state might gain up to some tenths of an eV by relaxing.", "No charge more positive than +3 was calculated, though it may reach one, so a level may be missing. Only the nearest neighbours are listed, so longer bonds may be left out.", "The remaining notes are on the crystal's structure and ground state.", "The ground state's band edges weren't searched for again with spin–orbit coupling, so its gap with that may be too wide.", "Without spin–orbit coupling, a wide gap in r²SCAN of an oxide of Bi is typically within about 10% of the measured edge of absorption."]}, "run_times": {"this_property": ["Our DFT code, r²SCAN single point (33 atoms, 5×5×5 k-mesh): 23 s on 16 vCPUs (AMD EPYC).", "Our DFT code, HSE06 single point with band energies (33 atoms, 3×3×3 k-mesh, bands at 2 k-points): 2.2 min on 16 vCPUs (AMD EPYC).", "Our DFT code, r²SCAN single point with band energies (33 atoms, 32 k-points, bands at 4 k-points): 27 s on 4 vCPUs (AMD EPYC).", "Our DFT code, r²SCAN DFPT Γ-point phonons, permittivity and Born charges with their ground state (33 atoms, 3×3×3 k-mesh, further k-points of its own for the field's response): 2.7 min on 16 vCPUs (AMD EPYC).", "pydefect, finite-size charge corrections, 23 runs: 2 to 3 s each on 4 vCPUs, summing to 61 s.", "Its runs, timed or not, include those on the perfect crystal, and the semilocal search for the defect's structures."]}}